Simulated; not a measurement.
{"formula": "SrCrSn2F8", "space_group": "Pmmm", "property": "Mössbauer parameters", "of": {"nucleus": "119Sn"}, "method": {"name": "r²SCAN", "program": "dft", "known_error": "In our tests its isomer shifts missed 27 measured ones by 0.12 mm/s on average, and its splittings were typically a quarter off, and too large for tin(II)."}, "notes": ["The parameters are for atoms at rest. Velocities are for the γ ray of 23.87 keV. They are calculated without the U, on the structure and in the magnetic order that r²SCAN+U gave. The splitting has the sign of eQVzz, for the excited level's tabulated quadrupole moment Q of −132 mb (Stone, IAEA, INDC(NDS)-0833, 2021).", "The hyperfine field rests on the calculated magnetic order, leaves out its orbital and dipolar parts, and isn't given as a value. At Sb in Pd₂MnSb it was 15% too large (Phys. Rev. C 13, OSTI 7362589).", "The isomer shift is against CaSnO₃ or SnO₂, from the density at the nucleus by a straight line that is fitted to the measured shifts of 27 sites. How well it ranks similar crystals hasn't been tested.", "Spin–orbit coupling is left out, which can move the gradients at and beside Sn. In our tests it moved some heavy elements' by next to nothing, and Bi's in Bi₂Se₃ by over half.", "The gradients are those of the magnetic state, whose order, uneven filling of the orbitals or slight distortion can give a site a gradient or an asymmetry that the structure's symmetry forbids.", "Where the asymmetry is near 1, the signs and Vzz's axis say little.", "The remaining notes are on the crystal's structure and ground state.", "In our tests on five chlorides and bromides, the gap in r²SCAN with a U was up to 1.5 eV too narrow. We have tested no fluoride, whose gap may be several eV too narrow.", "r²SCAN+U can choose the wrong magnetic order, or give one to a crystal that really has none."], "caution": "The crystal's structure or ground state is in some doubt; see the notes after the results.", "values": {"sites": {"Sn": {"isomer_shift_mm_per_s": 4.51, "quadrupole_splitting_mm_per_s": 0.88, "Vzz_1e21_V_per_m2": -9.47, "asymmetry": 0.88, "Vzz_axis": "along c", "contact_hyperfine_field_T": null}}}, "structure": {"cell": {"a": 4.204, "b": 5.723, "c": 7.673}, "sites": [["Sr", "1a", 0, 0, 0], ["Cr", "1c", 0, 0, 0.5], ["Sn", "2t", 0.5, 0.5, 0.2668], ["F", "2o", 0.5, 0.2312, 0], ["F", "2p", 0.5, 0.2568, 0.5], ["F", "4u", 0, 0.2297, 0.2915]], "relaxed_in": "r²SCAN+U (U = 1 eV on Cr)", "starting_structure": "a calculated one from the Alexandria database"}, "ground_state": {"method": "r²SCAN+U", "program": "dft", "energy_above_hull_meV_per_atom": 163, "magnetic_order": "antiferromagnetic"}, "notes_on_the_results": {"notes": ["At Sn the calculation gives a contact hyperfine field of zero.", "By Löwdin's projections, Sn's valence shell holds 1.86 s and 0.94 p electrons, of which the p orbital along the axis of Vzz holds 0.36 electrons, and the two across it 0.29 each on average. These counts move charge from anions to cations, so they compare only between sites with like neighbours, and to about 0.03 electron. In our tests an imbalance of under 0.2 electron followed the gradient poorly. In a few test crystals an s electron was worth about +3.6 mm/s of shift, and a p electron −0.4.", "The remaining notes are on the crystal's structure and ground state.", "The electrons with a U may settle in several states, and this is the lowest that a search found in this cell."]}, "run_times": {"this_property": ["r²SCAN single point (24 atoms, 24 k-points, spin-polarised): 47 s on 4 vCPUs (AMD EPYC).", "r²SCAN single point, 2 runs (24 atoms, 120 k-points, spin-polarised): 27 to 33 s each on 16 vCPUs (AMD EPYC).", "r²SCAN single point with electric field gradients (24 atoms, 120 k-points, spin-polarised): 24 s on 16 vCPUs (AMD EPYC).", "Together these used 26 vCPU-minutes."]}}